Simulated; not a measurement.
{"formula": "Rb2PdF6", "space_group": "Fm-3m", "property": "point defect", "of": {"defect": "Cl on F's site"}, "method": {"name": "r²SCAN supercell at one k-point, searched from several starting structures in PBEsol, relaxed in VASP, given its energies by single points in our DFT code, corrected for its size, and set against HSE06's band edges", "program": "VASP 6.6.1 for the supercells' structures, with our DFT code for their energies, our DFT code for the band edges and the permittivity, and pydefect 0.10.1 for the correction", "known_error": "This sort of defect wasn't checked systematically, but donors' levels deeper than 0.1 eV were 0.4 eV from measured ones on average, and anion vacancies' 0.6 eV; formation energies were 0.5 eV off for Schottky and Frenkel pairs, nearly all in halides, and a like calculation of neutral oxygen vacancies was 0.8 eV off. All those tests but the oxygen vacancies' had VASP's energies for the supercells, and not our DFT code's. The cells weren't relaxed again in our DFT code, which would usually change the energies only slightly."}, "notes": ["An electron that might trap itself beside it wasn't sought. Only the nearest neighbours are listed, so longer bonds may be left out. In such a compound of Pd, HSE06's gap may be too wide as well as too narrow, and the levels' depths err with it. The edges' error also passes into the formation energies of charged states, and of those with a shallow or localised carrier.", "The remaining notes are on the crystal's structure and ground state.", "In our tests on compounds of Rh, Ir, Pd, Pt or Au with oxygen or a halogen, the gap in r²SCAN was typically 30 to 50% narrower than HSE06's, which may itself be too wide."], "caution": "Some of these results are doubtful; see the notes after them.", "structure": {"cell": {"a": 8.538}, "sites": [["Rb", "8c", 0.25, 0.25, 0.25], ["Pd", "4a", 0, 0, 0], ["F", "24e", 0.2246, 0, 0]], "relaxed_in": "r²SCAN", "starting_structure": "a calculated one from the Materials Project"}, "values": {"host_band_gap_eV": 4.61, "stable_charges": [0], "transition_levels": [], "formation_energy_with_fermi_level_at_valence_band_top_eV": {"0": 0.65}, "formation_energy_with_fermi_level_in_mid_gap_eV": 0.65, "growth_for_these_energies": {"favours_the_defect": "most", "chemical_potentials_from_elements_at_0_K_eV": {"Cl": -1.2, "F": -2.21}, "in_equilibrium_with": ["Cl₂ gas at 1000 K and 1 bar", "solid Rb₂PdF₄ from OQMD"]}}, "ground_state": {"method": "r²SCAN", "program": "our DFT code", "energy_above_hull_meV_per_atom": 0, "magnetic_order": "none"}, "notes_on_the_results": {"notes": ["Charges from +2 to −2 were calculated, in a supercell of 54 atoms whose images lie 10.5 Å apart. There, at one mean-value k-point, away from Γ, VASP relaxed 16 defect structures with PBEsol, and then, with r²SCAN, the best at each charge that the defect held. A relaxation stops, often at its first step in the second functional, once it is predicted to gain under 4 meV more in the first or 8 meV in the second, and that gain is counted. One that runs out of steps may have up to 50 meV left. The size correction (after Kumagai and Oba) uses a static permittivity of 4.9.", "Aligned by the mean electrostatic potential, HSE06's valence-band top lies 1.32 eV below r²SCAN's, and its conduction-band bottom 0.54 eV above r²SCAN's, whose gap is 2.75 eV with the supercell's settings. Unless it is said below, a deep level stays put while those edges move, so its depth changes by that edge's shift.", "The formation energies and levels are from single points in our DFT code with r²SCAN, at the same k-point, on the structures that VASP relaxed: the perfect cell's and the defect's at charges of +2, +1 and 0, and also as the trapped hole distorts it. The elements' energies are our DFT code's too, as the chemical potentials are. The structures, the spins, the orbitals that decide which states count and the relaxation that follows a capture are VASP's. So are r²SCAN's own gap and band edges above, and the energy by which the perfect crystal traps a carrier, which therefore compares only roughly with the energies here.", "At a charge of 0, it has 1 Pd at 2.25 Å and 4 Rb at 3.17 Å, where F had 1 Pd at 1.92 Å and 4 Rb at 3.03 Å, and lies 0.4 Å off the site. At a charge of +1 the defect has the localised hole. 58% of its orbital is on one Pd, with 41% in all on four F nearby. The Pd's 5 bonds to F, of 1.93 to 1.96 Å, shorten by between 0.02 and 0.07 Å, and its bond to Cl, of 2.25 Å, hardly changes. Farther out, six Rb at 3.68 to 3.81 Å move most, by 0.15 Å outwards.", "The following capture's numbers are only for information, and aren't settled, since the energy of one of its two charges isn't. At a charge of +1 the defect can capture an electron from the conduction-band bottom, which frees 3.57 eV. The atoms then move, by 3.7 amu^½ Å in mass-weighted distance, and give 0.92 eV to phonons, so the emission peaks at 2.66 eV. Of that relaxation, 0.49 eV is the correction for the cell's size, mostly for the ions' polarisation beyond it. The motion and its forces are only those within the cell. By the forces that set off that motion, the phonons' mean energy is 52 meV, and so the Huang–Rhys factor is 18. That makes the band 0.52 eV wide at half its height in the cold, and 0.59 eV at 300 K. The two states' parabolas cross 1.9 eV up, which is the classical barrier to capture without light. Any error in HSE06's gap passes into these energies.", "A hole traps itself beside it by 0.99 eV, and in the perfect crystal by 0.88 eV, both by VASP, so the defect hardly binds it, and the energy and levels at a charge of +1 aren't counted.", "These numbers aren't settled, and are only for information. With the Fermi level at the valence-band top, the formation energy came out at −0.39 eV at a charge of +1. A localised carrier's energy is from an orbital of the distorted cell without it, and moves with its band edge from r²SCAN to HSE06. Counted from the valence-band top, the runs put the level (+1/0) at 1.03 eV.", "Cl₂ and F₂ are taken as no richer than at 1000 K and 1 bar, and all else is at 0 K. The supercell's shape and volume were held, and the strain around this Cl reaches its images, so the formation energies may be too high or too low.", "Another form of this crystal is 2 meV per atom lower, so this one may be unstable to a distortion that this supercell can't hold."]}, "run_times": {"this_property": ["Our DFT code, r²SCAN single point (9 atoms, 4×4×4 k-mesh): 6 s on 4 vCPUs (AMD EPYC).", "Our DFT code, HSE06 single point (9 atoms, 4×4×4 k-mesh): 11 s on 16 vCPUs (AMD EPYC).", "Our DFT code, r²SCAN single point with band energies (9 atoms, 5×5×5 k-mesh, bands at 4 k-points): 7 s on 4 vCPUs (AMD EPYC).", "Our DFT code, r²SCAN DFPT Γ-point phonons, permittivity and Born charges with their ground state (9 atoms, 5×5×5 k-mesh, further k-points of its own for the field's response): 17 s on 16 vCPUs (AMD EPYC).", "pydefect, finite-size charge corrections, 21 runs: 2 to 3 s each on 4 vCPUs (AMD EPYC), summing to 49 s.", "Our DFT code, r²SCAN single point, 5 runs (54 atoms, 1 k-point): from 33 s to 2.3 min on 4 vCPUs (Intel Xeon), summing to 6.4 min.", "Our DFT code, r²SCAN single point with band energies (9 atoms, 5×5×5 k-mesh, bands at 16 k-points): 10 s on 4 vCPUs (Intel Xeon).", "Its runs, timed or not, include those on the perfect crystal, and any on an element, but not those behind its hull of competing phases."]}}